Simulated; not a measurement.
{"formula": "HfZrSi4", "space_group": "Amm2", "property": "Bader charges", "method": {"name": "r²SCAN, with Bader's analysis of the density", "program": "our DFT code", "known_error": "In our tests on over 100 crystals, our DFT code's and VASP's mean charges of an element differed by 0.01 e in the median, and by about 0.3 e at most, in perchlorates, where our DFT code's match a calculation with all the electrons."}, "notes": ["Sites are numbered by element in the order of the structure's list, and are given only where an element's atoms differ by 0.05 e or more.", "A Bader charge is not an oxidation state: in a salt it's usually smaller, and in an alloy it also counts how the atoms share the space.", "Our own script averages the atoms' charges, and gives any maximum of the density on a bond between two like atoms of a non-metal or metalloid to those atoms.", "Electrons between the atoms, as in an electride, count as an atom's unless the density has a maximum there.", "The values leave out spin–orbit coupling."], "structure": {"cell": {"a": 3.654, "b": 3.671, "c": 14.731}, "sites": [["Hf", "2a", 0, 0, 0], ["Zr", "2b", 0.5, 0, 0.2117], ["Si", "2a", 0, 0, 0.3573], ["Si", "2a", 0, 0, 0.6562], ["Si", "2b", 0.5, 0, 0.5515], ["Si", "2b", 0.5, 0, 0.8568]], "relaxed_in": "r²SCAN", "starting_structure": "a calculated one from the Open Quantum Materials Database"}, "values": {"mean_charges_e": {"Hf": 1.45, "Zr": 1.42, "Si": -0.72}, "charges_of_unlike_sites_e": {"Si1": -0.56, "Si2": -0.87, "Si3": -0.88, "Si4": -0.56}, "mean_basin_volumes_Å3": {"Hf": 13.5, "Zr": 13.7, "Si": 17.9}}, "ground_state": {"method": "r²SCAN", "program": "our DFT code", "energy_above_hull_meV_per_atom": 4, "magnetic_order": "none"}, "run_times": {"this_property": ["Our DFT code, r²SCAN single point with Bader charges (6 atoms, 896 k-points): 28 s on 4 vCPUs (AMD EPYC)."]}}